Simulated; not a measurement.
{"formula": "Fe5O7", "space_group": "C2/m", "property": "relaxed structure and formation energy", "method": {"name": "r²SCAN", "program": "dft", "known_error": "On oxides and halides in our tests, it missed measured formation enthalpies by 0.07 eV per atom and volumes by 1% on average. Its competing phases and elements may have used one too. Put on one zero, their energies agreed within 0.13 meV per atom in nine of ten, but about one magnetic run in fifty ended in another state."}, "notes": ["A learned potential took the relaxation's first steps, and DFT finished it. No distortion of lower symmetry was looked for, except any that an order of spins or orbitals brings, so the crystal may be unstable against one.", "The hull is built from a list of measured and predicted phases of these elements, in the same method. Most of those were relaxed by a learned potential and then loosely by DFT, which in a few left the potential's cell as it was.", "In our tests the cohesive energies of 22 transition metals missed by 0.4 eV per atom on average, and a compound carries its elements' errors in proportion.", "The states at the Fermi level are averaged over about 0.1 eV.", "A label such as Fe1 counts that element's sites, in the structure's order.", "Our list of phases has no other structure of this formula, so none was compared.", "A non-collinear magnetic order, of which none was calculated, may be lower.", "Without a U, r²SCAN can turn an insulating oxide or halide with moments into a metal.", "r²SCAN can give a metal moments that are too large, or that the real one lacks, and can choose the wrong order."], "caution": "Some of these results are doubtful; see the notes after them.", "structure": {"cell": {"a": 9.689, "b": 2.797, "c": 8.736, "beta": 105.69}, "sites": [["Fe", "2a", 0, 0, 0], ["Fe", "4i", 0.1068, 0, 0.4128], ["Fe", "4i", 0.2999, 0, 0.1951], ["O", "2d", 0, 0.5, 0.5], ["O", "4i", 0.0467, 0, 0.7888], ["O", "4i", 0.259, 0, 0.6393], ["O", "4i", 0.3431, 0, 0.9407]], "relaxed_in": "r²SCAN", "before_relaxation": {"source": "a calculated one from the Materials Project", "space_group": "C2/m", "cell": {"a": 9.748, "b": 2.914, "c": 8.883, "beta": 105.26}, "sites": [["Fe", "2a", 0, 0, 0], ["Fe", "4i", 0.1106, 0, 0.4153], ["Fe", "4i", 0.3054, 0, 0.1841], ["O", "2d", 0, 0.5, 0.5], ["O", "4i", 0.0394, 0, 0.7863], ["O", "4i", 0.2627, 0, 0.6355], ["O", "4i", 0.347, 0, 0.9483]]}}, "values": {"formation_energy_eV_per_atom": -1.528, "energy_above_hull_meV_per_atom": 131, "cohesive_energy_eV_per_atom": 5.13, "band_gap_eV": 0.0, "states_at_fermi_level_per_eV_per_atom": 0.28, "unenhanced_sommerfeld_coefficient_mJ_per_K2_per_mol_of_atoms": 0.65, "density_g_per_cm3": 5.7, "volume_Å3_per_atom": 9.5, "magnetic_order": "antiferromagnetic", "kind_of_order_is_decided_in_this_method": false, "net_moment_μB_per_formula_unit": 0.0, "dimensions_of_bonding": 3, "is_polar": false, "nearest_neighbours_Å": {"Fe–O": 1.97}, "neighbours": {"Fe1 and Fe2": "6 O at 1.97 to 2.12 Å [FeO₆ octahedron, angles 83 to 100°]", "Fe3": "7 O at 2.02 to 2.37 Å [1 more O at 2.84 Å]", "O1 and O2": "4 Fe at 1.97 to 2.02 Å", "O3": "5 Fe (2 at 2.04, 1 at 2.12 and 2 at 2.20 Å)", "O4": "5 Fe (2 at 2.03, 2 at 2.10 and 1 at 2.37 Å)"}, "shortest_distances_of_other_pairs_Å": {"Fe–Fe": 2.8}, "lowest_mixture_of_other_formulas": [{"formula": "Fe3O4", "space_group": "Fd-3m", "share_of_atoms": 0.583, "formation_energy_eV_per_atom": -1.639, "structure_is_from": "the Materials Project"}, {"formula": "Fe2O3", "space_group": "R-3c", "share_of_atoms": 0.417, "formation_energy_eV_per_atom": -1.688, "structure_is_from": "the Materials Project"}], "energy_above_that_mixture_meV_per_atom": 131}, "notes_on_the_results": {"notes": ["In r²SCAN+U the crystal comes out ferrimagnetic instead.", "The formation energy is relative to ferromagnetic bcc Fe and O₂ molecules.", "The relaxed crystal is itself among the listed phases, one from the Materials Project, and the Materials Project or the COD lists a sample in its space group.", "The magnetic order is undecided, since the lowest states are too close to rank with confidence.", "Its electrons could fill whole bands, but these overlap the next by at least 0.88 eV."]}, "run_times": {"relaxation_and_ground_state": ["r²SCAN single point, 2 runs (12 atoms): 7 s (225 k-points, light settings) and 11 s (80 k-points, spin-polarised) on 4 vCPUs (AMD EPYC).", "r²SCAN single point, 37 runs (spin-polarised): from 6 s (24 atoms, 120 k-points, light settings) to 39 s (24 atoms, 480 k-points) on 16 vCPUs, summing to 7.4 min.", "r²SCAN relaxation, 4 runs (spin-polarised): from 28 s to 37 s (both of those: 12 atoms, 400 k-points, 6 steps) on 16 vCPUs (AMD EPYC), summing to 2.1 min.", "r²SCAN single point with band energies (24 atoms, 480 k-points, bands at 261 k-points, spin-polarised): 68 s on 16 vCPUs (AMD EPYC).", "Together these used 2.8 vCPU-hours."]}}